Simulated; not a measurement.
{"formula": "MnScAlS4", "space_group": "Imma", "property": "infrared spectrum", "method": {"name": "r²SCAN, from the harmonic vibrations at Γ and the Born charges, with those charges from Berry phases, and with the electronic permittivity in PBEsol+U (U = 3.9 eV on Mn)", "program": "dft", "known_error": "In our tests of r²SCAN on 200 measured infrared and Raman lines of 41 crystals, half of the frequencies were within 1.6% and nine in ten within 7%, soft ones worst, but no intensity was compared with a measurement; none of those tests was on a magnet."}, "notes": ["By symmetry, the optical modes are 5Ag + 2B1g + 4B2g + 4B3g, seen in Raman spectra alone; 8B1u + 6B2u + 6B3u, seen in infrared spectra alone; and 4Au, seen in neither.", "Only a few kinds of bond are examined in naming a mode's motion, so it may also stretch others.", "The lines are at their harmonic, transverse frequencies. Stability away from Γ wasn't calculated. Intensities are areas, averaged over directions and for a mole of the formula as it's written. A relative one has the largest as 100, and is null where symmetry forbids the line. Brackets give the direction of the field that is absorbed. Only the main shares of the kinetic energy are given.", "The remaining notes are on the crystal's structure and ground state.", "r²SCAN can choose the wrong magnetic order, or give one to a crystal that really has none."], "caution": "Some of these results are doubtful; see the notes after them.", "structure": {"cell": {"a": 7.296, "b": 7.363, "c": 10.388}, "sites": [["Mn", "4c", 0.25, 0.25, 0.25], ["Sc", "4a", 0, 0, 0], ["Al", "4e", 0, 0.25, 0.6325], ["S", "8h", 0, 0.0068, 0.2471], ["S", "8i", 0.2477, 0.25, 0.0001]], "relaxed_in": "r²SCAN", "starting_structure": "a calculated one from the Alexandria database"}, "values": {"infrared_active_lines": 20, "strongest_line_cm-1": 363, "its_intensity_km_per_mol": 813, "total_intensity_km_per_mol": 4693, "highest_polar_longitudinal_frequency_cm-1": 460, "lines": [{"frequency_cm-1": 81, "symmetry": "B3u (∥ a)", "relative_intensity": 0, "raman_active": false, "kinetic_energy": "Mn 72%, S 18%"}, {"frequency_cm-1": 87, "symmetry": "Au", "relative_intensity": null, "raman_active": false, "kinetic_energy": "Mn 71%, S 20%"}, {"frequency_cm-1": 95, "symmetry": "B2u (∥ b)", "relative_intensity": 0, "raman_active": false, "kinetic_energy": "Sc 42%, Mn 32%, S 25%"}, {"frequency_cm-1": 97, "symmetry": "B1u (∥ c)", "relative_intensity": 0, "raman_active": false, "kinetic_energy": "Mn 68%, S 16%"}, {"frequency_cm-1": 108, "symmetry": "B3u (∥ a)", "relative_intensity": 0, "raman_active": false, "kinetic_energy": "Mn 48%, S 27%, Al 16%"}, {"frequency_cm-1": 123, "symmetry": "B2u (∥ b)", "relative_intensity": 0, "raman_active": false, "kinetic_energy": "Sc 48%, S 34%"}, {"frequency_cm-1": 124, "symmetry": "Au", "relative_intensity": null, "raman_active": false, "kinetic_energy": "Sc 63%, S 21%, Mn 16%"}, {"frequency_cm-1": 130, "symmetry": "B1u (∥ c)", "relative_intensity": 0, "raman_active": false, "kinetic_energy": "Mn 47%, Sc 22%, S 19%"}, {"frequency_cm-1": 160, "symmetry": "Ag", "relative_intensity": null, "raman_active": true, "kinetic_energy": "S 82%, Al 18%", "motion": "stretches Mn–S"}, {"frequency_cm-1": 161, "symmetry": "B2g", "relative_intensity": null, "raman_active": true, "kinetic_energy": "S 91%", "motion": "turns AlS₄ groups"}, {"frequency_cm-1": 161, "symmetry": "B3g", "relative_intensity": null, "raman_active": true, "kinetic_energy": "S 76%, Al 24%", "motion": "shifts AlS₄ groups"}, {"frequency_cm-1": 172, "symmetry": "B1g", "relative_intensity": null, "raman_active": true, "kinetic_energy": "S 100%", "motion": "stretches Mn–S"}, {"frequency_cm-1": 201, "symmetry": "B2u (∥ b)", "relative_intensity": 53, "raman_active": false, "kinetic_energy": "S 54%, Mn 34%", "motion": "stretches Mn–S"}, {"frequency_cm-1": 201, "symmetry": "B1u (∥ c)", "relative_intensity": 48, "raman_active": false, "kinetic_energy": "S 54%, Mn 32%", "motion": "stretches Mn–S"}, {"frequency_cm-1": 205, "symmetry": "B3u (∥ a)", "relative_intensity": 6, "raman_active": false, "kinetic_energy": "S 76%, Mn 21%", "motion": "turns AlS₄ groups"}, {"frequency_cm-1": 206, "symmetry": "B2g", "relative_intensity": null, "raman_active": true, "kinetic_energy": "S 74%, Al 26%", "motion": "shifts AlS₄ groups"}, {"frequency_cm-1": 209, "symmetry": "B1g", "relative_intensity": null, "raman_active": true, "kinetic_energy": "S 100%", "motion": "stretches Sc–S"}, {"frequency_cm-1": 209, "symmetry": "B3g", "relative_intensity": null, "raman_active": true, "kinetic_energy": "S 94%", "motion": "turns AlS₄ groups"}, {"frequency_cm-1": 210, "symmetry": "Ag", "relative_intensity": null, "raman_active": true, "kinetic_energy": "S 84%, Al 16%", "motion": "bends AlS₄ groups"}, {"frequency_cm-1": 215, "symmetry": "B3u (∥ a)", "relative_intensity": 43, "raman_active": false, "kinetic_energy": "S 61%, Mn 34%", "motion": "stretches Mn–S"}, {"frequency_cm-1": 230, "symmetry": "Au", "relative_intensity": null, "raman_active": false, "kinetic_energy": "S 77%", "motion": "turns AlS₄ groups"}, {"frequency_cm-1": 238, "symmetry": "B2u (∥ b)", "relative_intensity": 62, "raman_active": false, "kinetic_energy": "S 60%, Sc 40%", "motion": "stretches Sc–S"}, {"frequency_cm-1": 239, "symmetry": "B1u (∥ c)", "relative_intensity": 9, "raman_active": false, "kinetic_energy": "S 44%, Sc 27%, Mn 23%", "motion": "stretches Mn–S"}, {"frequency_cm-1": 263, "symmetry": "B2g", "relative_intensity": null, "raman_active": true, "kinetic_energy": "S 91%", "motion": "bends AlS₄ groups"}, {"frequency_cm-1": 272, "symmetry": "B1u (∥ c)", "relative_intensity": 32, "raman_active": false, "kinetic_energy": "S 59%, Sc 39%", "motion": "stretches Sc–S"}, {"frequency_cm-1": 275, "symmetry": "Ag", "relative_intensity": null, "raman_active": true, "kinetic_energy": "S 91%", "motion": "bends AlS₄ groups"}, {"frequency_cm-1": 276, "symmetry": "Au", "relative_intensity": null, "raman_active": false, "kinetic_energy": "S 81%, Sc 17%", "motion": "bends AlS₄ groups"}, {"frequency_cm-1": 293, "symmetry": "B3g", "relative_intensity": null, "raman_active": true, "kinetic_energy": "S 91%", "motion": "bends AlS₄ groups"}, {"frequency_cm-1": 306, "symmetry": "B2u (∥ b)", "relative_intensity": 0, "raman_active": false, "kinetic_energy": "S 45%, Sc 43%", "motion": "stretches Sc–S"}, {"frequency_cm-1": 317, "symmetry": "B1u (∥ c)", "relative_intensity": 18, "raman_active": false, "kinetic_energy": "Sc 53%, S 40%", "motion": "stretches Sc–S"}, {"frequency_cm-1": 320, "symmetry": "B3u (∥ a)", "relative_intensity": 27, "raman_active": false, "kinetic_energy": "Sc 58%, S 28%", "motion": "stretches Sc–S"}, {"frequency_cm-1": 363, "symmetry": "B3u (∥ a)", "relative_intensity": 100, "raman_active": false, "kinetic_energy": "Al 60%, S 40%", "motion": "stretches Al–S antisymmetrically"}, {"frequency_cm-1": 375, "symmetry": "B1u (∥ c)", "relative_intensity": 18, "raman_active": false, "kinetic_energy": "S 69%, Al 23%", "motion": "stretches Al–S"}, {"frequency_cm-1": 380, "symmetry": "B2g", "relative_intensity": null, "raman_active": true, "kinetic_energy": "Al 55%, S 45%", "motion": "stretches Al–S antisymmetrically"}, {"frequency_cm-1": 386, "symmetry": "Ag", "relative_intensity": null, "raman_active": true, "kinetic_energy": "S 100%", "motion": "stretches Al–S symmetrically"}, {"frequency_cm-1": 389, "symmetry": "B1u (∥ c)", "relative_intensity": 70, "raman_active": false, "kinetic_energy": "S 49%, Al 41%", "motion": "stretches Al–S antisymmetrically"}, {"frequency_cm-1": 396, "symmetry": "Ag", "relative_intensity": null, "raman_active": true, "kinetic_energy": "Al 58%, S 42%", "motion": "stretches Al–S antisymmetrically"}, {"frequency_cm-1": 405, "symmetry": "B2u (∥ b)", "relative_intensity": 88, "raman_active": false, "kinetic_energy": "Al 66%, S 32%", "motion": "stretches Al–S antisymmetrically"}, {"frequency_cm-1": 415, "symmetry": "B3g", "relative_intensity": null, "raman_active": true, "kinetic_energy": "Al 60%, S 40%", "motion": "stretches Al–S antisymmetrically"}]}, "ground_state": {"method": "r²SCAN", "program": "dft", "energy_above_hull_meV_per_atom": 42, "magnetic_order": "antiferromagnetic"}, "notes_on_the_results": {"notes": ["HSE06 gave no electronic permittivity. The response to a field didn't converge with the k-points of our usual mesh, and no finer one was run. So PBEsol stood in for HSE06, with a U of 3.9 eV on Mn. In our tests PBEsol+U's value was 8 to 34% above HSE06's in seven magnets, and 81% in one with a narrow gap, so it doesn't compare well with another crystal's in HSE06.", "The second strongest line, at 405 cm⁻¹, is 88% as strong as the strongest, so a small error could make them change places.", "The Born charges, as means over directions and each element's atoms, are 2.40 for Mn, 3.80 for Sc, 3.31 for Al and −2.38 for S. A line's dipole needn't follow from the mean Born charges, since their principal values run from −3.33 to −1.59 for S.", "The remaining notes are on the crystal's structure and ground state.", "Without a U, the gap in r²SCAN of a compound with moments on an open d shell can be several times too narrow."]}, "run_times": {"this_property": ["r²SCAN finite-difference Γ-point phonons with their ground state (28 atoms, 72 k-points, spin-polarised): 17 min on 16 vCPUs (Intel Xeon).", "r²SCAN single point with Berry-phase polarisation, 16 runs (28 atoms, 100 k-points, spin-polarised): 17 s to 2.4 min each on 16 vCPUs, summing to 19 min.", "HSE06 single point (28 atoms, 3×3×3 k-mesh, spin-polarised): 2.9 min on 16 vCPUs (Intel Xeon).", "HSE06 DFPT permittivity and Born charges with their ground state (28 atoms, 3×3×3 k-mesh, spin-polarised): 70 min on 32 vCPUs (AMD EPYC).", "PBEsol+U single point, 2 runs (28 atoms, 24 k-points, spin-polarised): 29 to 30 s each on 4 vCPUs (AMD EPYC).", "PBEsol+U single point (28 atoms, 72 k-points, spin-polarised): 12 s on 16 vCPUs (AMD EPYC).", "PBEsol+U search for the lowest filling of the orbitals (28 atoms, 4 k-points, spin-polarised, light settings): 11 s on 4 vCPUs (AMD EPYC).", "PBEsol+U single point with band energies, 2 runs (28 atoms, 72 k-points, spin-polarised): 11 s (bands at 4 k-points) and 28 s (bands at 70 k-points) on 16 vCPUs (AMD EPYC).", "PBEsol+U DFPT permittivity and Born charges with their ground state (28 atoms, 72 k-points, further k-points of its own for the field's response, spin-polarised): 9.6 min on 16 vCPUs (Intel Xeon).", "Together these used 51 vCPU-hours."]}}